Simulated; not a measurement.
{"property": "binding energies and charge levels of a defect pair", "host": "diamond", "formula": "C", "space_group": "Fd-3m", "defect": "As on a site of C next to N on a site of C", "symbol": "As_C–N_C", "method": "The defects' values and the gaps are calculated by DFT, and not measured. The main ones are the hybrid HSE06's, with r²SCAN's beside them where those were obtained. The program is the DFT code, a plane-wave PAW code, at 420 eV, with one mean-value k-point in each supercell. In every functional the cell is held at r²SCAN's lattice, and the host's sites and the distances between them are r²SCAN's. At each charge r²SCAN relaxed many starts in the small cell (sites, bonds made or broken, spins and random moves), and the best of those in the main cell. HSE06 then relaxed the best few at the charges that might be stable, with further starts where a carrier might settle on one atom. In the main cell the lowest states' energies add r²SCAN's change from that k-point to a 2×2×2 mesh. Charged cells have Kumagai and Oba's correction (Phys. Rev. B 89, 195205), by our own code, with the static permittivity. Band edges are the perfect crystal's in the same functional, a hybrid's from a coarse mesh plus r²SCAN's change to a fine one, and they aren't shifted to the measured gap. As a check of the size, r²SCAN's lowest structures were relaxed again in the large cell. There is no spin–orbit coupling, dispersion term or vibrational energy. Each run's spin is collinear and fixed. Open shells with no net spin were tried only on dangling bonds in a covalent crystal, or where some moments had turned over by themselves. Holes on separate anions were mostly tried only with parallel spins, so their net spin is undecided.", "known_error": "Against 60 measured levels of pairs, most of them in Si and none a deep one in an oxide, this method's HSE06 missed by 0.09 eV on average and by at most 0.42, so close levels or spins may be in the wrong order, and 14 of the 60 came out metastable or at or beyond a band's edge. Against 18 measured binding energies HSE06 missed by 0.21 eV on average and by at most 0.74, nearly always binding too strongly. Other functionals' values weren't checked against measurements. Levels in wide-gap oxides and nitrides are probably less sure, since they move with the share of exact exchange. The large cell moved about 95% of r²SCAN's levels and bindings by 0.09 eV or less, though it tends to move a layered host's further. Searching 61 defects again, with three times the random moves, found a lower state in HSE06 for 5 of them, by 0.2 to 0.5 eV, and at 7 of 183 stable charges.", "definitions": "The two parts are nearest neighbours of their kinds of site, and an interstitial lies beside its partner or on an atom beside it. A binding energy is the separate parts' energy less the pair's, so it's positive where they attract. At a fixed charge the parts share it in the cheapest way that their counted states allow, which may leave a hole (h⁺) or an electron (e⁻) to the crystal. At a given Fermi level each has its own stable charge, and electrons come and go at that level. A neutral defect is the lowest of its neutral state and its charged ones with their carriers given to the crystal, at the band's edge or self-trapped. Each charge has the lowest sites, shape and spin that were found for it, so a level may join states on unlike sites. Levels are thermodynamic. Stable charges, structures and unlabelled values are HSE06's. A level at or just beyond an edge is of a localised state, and may lie inside the real gap, above all where HSE06's is too narrow. Another functional's values are for the same charges, from its own valence band, and may lie outside its own gap. They're left out where no such state was obtained in it, or its lowest isn't counted. A state isn't counted if a carrier has over 30% of its weight spread on the far half of the atoms, so shallow, hydrogen-like levels are missing, and such a donor or acceptor shows as charged across the gap. Nor is one in which the host breaks down at an extreme charge, by joining its anions with more holes than the parts bring or by further atoms leaving their sites, though most that have a milder charge's shape do count, as do most pairs with v_O at +2. Such states weren't searched in full. A state's energy is its cell's less the perfect cell's, with its electrons exchanged at the valence band's top and no reservoir for its atoms. Its nearest atoms are in Å from its middle. An atom's moment is the spin in its share of the cell, which can be a neighbour's dangling bond's. A small v is a vacancy.", "notes_with_values_in_HSE06_unless_they_name_another_method": [], "band_gap_eV": {"HSE06": 5.3, "r2SCAN": 4.36}, "binding_energies": {"at_fixed_charge": [{"reaction": "As_C(+1) + N_C(+1) → As_C–N_C(+2)", "binding_eV": {"HSE06": -0.63, "r2SCAN": -0.62, "r2SCAN_in_the_large_cell": -0.63}}, {"reaction": "As_C(+1) + N_C(0) → As_C–N_C(+1)", "binding_eV": {"HSE06": 0.5, "r2SCAN": 0.49, "r2SCAN_in_the_large_cell": 0.5}}, {"reaction": "As_C(+1) + N_C(-1) → As_C–N_C(0)", "binding_eV": {"HSE06": 2.15, "r2SCAN": 2.05, "r2SCAN_in_the_large_cell": 2.05}}], "by_fermi_level_in_HSE06": [{"fermi_level": "the valence band's top", "reaction": "As_C(+1) + N_C(+1) → As_C–N_C(+2)", "binding_eV": {"HSE06": -0.63}}, {"fermi_level": "mid-gap", "reaction": "As_C(+1) + N_C(+1) + e⁻ → As_C–N_C(+1)", "binding_eV": {"HSE06": -0.29}}, {"fermi_level": "the conduction band's bottom", "reaction": "As_C(0) + N_C(-1) → As_C–N_C(0) + e⁻", "binding_eV": {"HSE06": 1.94}}], "between_neutral_defects_in_HSE06": {"binding_eV": {"HSE06": 2.65}, "with_their_carriers_in_the_crystal": []}, "further_apart_in_r2SCAN": {"charge": 2, "about": "Some pairings beyond nearest neighbours, on the nearest pair's kinds of site, each relaxed once at its spin, with no search. A negative energy means that it's bound more strongly.", "pairings": [{"sites_apart_Å": 2.52, "energy_above_the_nearest_pair_eV": {"r2SCAN": 0.34}}, {"sites_apart_Å": 2.95, "energy_above_the_nearest_pair_eV": {"r2SCAN": 0.2}}, {"sites_apart_Å": 3.56, "energy_above_the_nearest_pair_eV": {"r2SCAN": 0.07}}]}}, "stable_charges_in_HSE06": [2, 1, 0], "charge_transition_levels": [{"transition": "(+2/+1)", "above_valence_band_eV": {"HSE06": 2.31, "r2SCAN": 1.69, "r2SCAN_in_the_large_cell": 1.66}, "below_conduction_band_in_HSE06_eV": 2.99}, {"transition": "(+1/0)", "above_valence_band_eV": {"HSE06": 2.94, "r2SCAN": 2.48, "r2SCAN_in_the_large_cell": 2.45}, "below_conduction_band_in_HSE06_eV": 2.37}], "parts_alone": {"As_C": {"stable_charges_in_HSE06": [1, 0], "charge_transition_levels": [{"transition": "(+1/0)", "above_valence_band_eV": {"HSE06": 5.09, "r2SCAN": 4.33, "r2SCAN_in_the_large_cell": 4.23}, "below_conduction_band_in_HSE06_eV": 0.21}]}, "N_C": {"stable_charges_in_HSE06": [1, 0, -1], "charge_transition_levels": [{"transition": "(+1/0)", "above_valence_band_eV": {"HSE06": 3.44, "r2SCAN": 2.8, "r2SCAN_in_the_large_cell": 2.79}, "below_conduction_band_in_HSE06_eV": 1.87}, {"transition": "(0/-1)", "above_valence_band_eV": {"HSE06": 4.59, "r2SCAN": 4.04, "r2SCAN_in_the_large_cell": 4.01}, "below_conduction_band_in_HSE06_eV": 0.71}]}}, "states": [{"method": "HSE06, with r²SCAN's change to the finer mesh in its energy", "charge": 2, "stable_for_fermi_levels_eV": [0.0, 2.31], "net_spin_μB": 0, "structure": "One As lies on a 4-fold site of C, with 3 C at 1.76 Å and 1 N at 1.77 Å. One N lies on a 4-fold site of C, with 3 C at 1.54 Å and 1 As at 1.77 Å. Those two atoms are 1.77 Å apart.", "energy_eV": {"HSE06": -4732.377}, "of_which_Kumagai_Oba_correction_eV": 1.589, "nearest_atoms": ["As -0.51 0.51 -0.51", "N 0.51 -0.51 0.51", "C 1.33 -1.33 -0.49", "C -0.49 -1.33 1.33", "C 1.33 0.49 1.33", "C 0.54 1.51 -1.51", "C -1.51 -0.54 -1.51", "C -1.51 1.51 0.54"]}, {"method": "HSE06, with r²SCAN's change to the finer mesh in its energy", "charge": 1, "stable_for_fermi_levels_eV": [2.31, 2.94], "net_spin_μB": 1, "structure": "One As lies on a 4-fold site of C, with 1 N at 1.70 Å and 3 C at 1.77 Å. One N lies 0.33 Å from a 4-fold site of C, with 2 C at 1.44 Å and 1 As at 1.70 Å. Those two atoms are 1.70 Å apart. Its largest moments, in μB, are 0.59 on C and 0.17 on N.", "energy_eV": {"HSE06": -4730.067}, "of_which_Kumagai_Oba_correction_eV": 0.481, "nearest_atoms": ["As -0.43 0.60 -0.43", "N 0.43 -0.60 0.43", "C -0.47 -1.26 1.33", "C 1.33 -1.26 -0.47", "C 0.58 1.63 -1.45", "C -1.45 1.63 0.58", "C -1.47 -0.39 -1.47", "C 1.48 0.81 1.48"], "next_state_found": {"method": "HSE06", "higher_by_eV": {"HSE06": 0.46}, "net_spin_μB": 1, "structure": "One As lies on a 4-fold site of C, with 3 C at 1.76 to 1.77 Å and 1 N at 1.97 Å. One N lies 0.40 Å from a 4-fold site of C, with 3 C at 1.48 Å and 1 As at 1.97 Å. Those two atoms are 1.97 Å apart. Its largest moments, in μB, are 0.36 on As and 0.30 on N."}}, {"method": "HSE06, with r²SCAN's change to the finer mesh in its energy", "charge": 0, "stable_for_fermi_levels_eV": [2.94, 5.3], "net_spin_μB": 0, "structure": "One As lies 0.31 Å from a 4-fold site of C, with 1 N at 1.69 Å and 4 C at 1.79 to 2.26 Å. One N lies 0.59 Å from a 4-fold site of C, with 2 C at 1.38 Å and 1 As at 1.69 Å. Those two atoms are 1.69 Å apart.", "energy_eV": {"HSE06": -4727.131}, "of_which_Kumagai_Oba_correction_eV": 0, "nearest_atoms": ["As -0.31 0.73 -0.31", "N 0.31 -0.73 0.31", "C -0.55 -1.22 1.26", "C 1.26 -1.22 -0.55", "C 0.52 1.76 -1.51", "C -1.51 1.76 0.52", "C -1.47 -0.23 -1.47"]}, {"method": "HSE06, with r²SCAN's change to the finer mesh in its energy", "charge": -1, "stable_for_fermi_levels_eV": null, "net_spin_μB": 1, "structure": "One N lies 0.62 Å from a 4-fold site of C, with 2 C at 1.35 Å and 1 As at 1.75 Å. One As lies 0.30 Å from a 4-fold site of C, with 1 N at 1.75 Å and 3 C at 1.80 to 1.89 Å. Those two atoms are 1.75 Å apart. Its largest moments, in μB, are 0.19 on As and 0.10 on N.", "energy_eV": {"HSE06": -4721.719}, "of_which_Kumagai_Oba_correction_eV": 0.126}, {"method": "HSE06, with r²SCAN's change to the finer mesh in its energy", "charge": -2, "stable_for_fermi_levels_eV": null, "net_spin_μB": 0, "structure": "One N lies 0.76 Å from a 4-fold site of C, with 1 C at 1.27 Å and 1 As at 1.66 Å. One As lies 0.57 Å from a 4-fold site of C, with 1 N at 1.66 Å and 5 C at 1.85 to 2.14 Å. Those two atoms are 1.66 Å apart.", "energy_eV": {"HSE06": -4715.763}, "of_which_Kumagai_Oba_correction_eV": 0.918}], "search": {"charges_tried": [-2, -1, 0, 1, 2, 3, 4], "r2SCAN_relaxations_in_the_small_cell": 262, "r2SCAN_relaxations_in_the_main_cell": 21, "HSE06_relaxations": 12}, "host_crystal": {"lattice": "relaxed in r²SCAN", "primitive_cell_Å": ["0.0000 1.7800 -1.7800", "-1.7800 -1.7800 0.0000", "0.0000 1.7800 1.7800"], "atoms_Å": ["C -1.3350 0.4450 -1.3350", "C -0.4450 1.3350 1.3350"], "static_permittivity_in_r2SCAN_xx_yy_zz": [5.8, 5.8, 5.8], "supercells": {"small": {"atoms": 96, "nearest_image_Å": 8.7}, "main": {"atoms": 216, "nearest_image_Å": 10.7, "matrix": [[-3, 0, 3], [-3, 0, -3], [-3, -6, -3]], "k_point": [0.23, -0.23, -0.25]}, "large": {"atoms": 512, "nearest_image_Å": 14.2}}}, "run_times": ["search of many r²SCAN relaxations, four at a time, in the small cell, 11 runs (96 atoms): 201 to 766 s each on 16 vCPUs (AMD EPYC, Intel Xeon).", "r²SCAN relaxation, in the main cell, 25 runs: 29 to 193 s each on 8 vCPUs (AMD EPYC).", "HSE06 band edges, in the primitive cell (2 atoms): 8 s on 32 vCPUs (AMD EPYC).", "r²SCAN band edges, in the primitive cell, 2 runs (2 atoms): 6 to 27 s each on 32 vCPUs (AMD EPYC).", "HSE06 relaxation, in the main cell, 13 runs: 4 to 13 s each on one H100.", "r²SCAN single point, in the main cell on 2×2×2 k-points, 16 runs: 36 to 101 s each on 16 vCPUs (AMD EPYC).", "r²SCAN single point, in the main cell, 6 runs: 20 to 38 s each on 8 vCPUs (AMD EPYC).", "r²SCAN relaxation, in the large cell: 44 s on 32 vCPUs (AMD EPYC).", "r²SCAN relaxation, in the large cell, 4 runs: 5 to 9 s each on one H100."]}